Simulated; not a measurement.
{"formula": "Ta2OTe4Br10", "space_group": "P-1", "property": "band gap", "method": {"name": "HSE06, without phonons or spin–orbit coupling, but for the values that name the coupling", "program": "dft", "known_error": ""}, "notes": ["The change that spin–orbit coupling makes to the gap is from HSE06 made self-consistent with it.", "Coordinates of k are in the reciprocal axes of the conventional cell."], "structure": {"cell": {"a": 6.898, "b": 8.755, "c": 9.19, "alpha": 98.13, "beta": 86.6, "gamma": 105.94}, "sites": [["Ta", "2i", 0.0093, 0.8577, 0.1329], ["O", "1a", 0, 0, 0], ["Te", "2i", 0.3222, 0.4034, 0.3386], ["Te", "2i", 0.4222, 0.6934, 0.5055], ["Br", "2i", 0.0219, 0.6595, 0.3206], ["Br", "2i", 0.1241, 0.9738, 0.6609], ["Br", "2i", 0.1628, 0.6964, 0.9409], ["Br", "2i", 0.3398, 0.3042, 0.9256], ["Br", "2i", 0.3665, 0.0219, 0.2096]], "relaxed_in": "r²SCAN+rVV10", "starting_structure": "a calculated one from the Materials Project"}, "values": {"band_gap_eV": 1.32, "gap_type": "indirect", "valence_top_at": "zone-boundary point k = (0, 0.5, −0.5)", "conduction_bottom_at": "Γ", "least_direct_gap_eV": 1.46, "least_direct_gap_at": "zone-boundary point k = (0, 0, 0.5)", "band_gap_with_spin_orbit_eV": 1.35, "least_direct_gap_with_spin_orbit_eV": 1.5}, "ground_state": {"method": "r²SCAN+rVV10", "program": "dft", "energy_above_hull_meV_per_atom": 4, "band_gap_eV": 0.96, "band_gap_with_spin_orbit_eV": 0.97, "magnetic_order": "none"}, "run_times": {"this_property": ["HSE06 single point with band energies (17 atoms, 30 k-points, bands at 8 k-points): 31 s on 32 vCPUs (AMD EPYC).", "HSE06 single point with band energies (17 atoms, 8 k-points, bands at 2 k-points): 32 s on 16 vCPUs (AMD EPYC).", "HSE06 single point (17 atoms, 30 k-points): 25 s on 32 vCPUs (AMD EPYC).", "HSE06+SOC single point with band energies (17 atoms, 8 k-points, bands at 2 k-points): 71 s on 32 vCPUs (AMD EPYC).", "Together these used 76 vCPU-minutes."]}}